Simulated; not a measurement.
{"formula": "C12H7NO3", "space_group": "P-1", "property": "Bader charges", "method": {"name": "r²SCAN+rVV10, with Bader's analysis of the density", "program": "our DFT code", "known_error": "In our tests on over 100 crystals, our DFT code's and VASP's mean charges of an element differed by 0.01 e in the median, and by about 0.3 e at most, in perchlorates, where our DFT code's match a calculation with all the electrons."}, "notes": ["Sites are numbered by element in the order of the structure's list, and are given only where an element's atoms differ by 0.05 e or more.", "A Bader charge is not an oxidation state: in a salt it's usually smaller, and in an alloy it also counts how the atoms share the space.", "Our own script averages the atoms' charges, and gives any maximum of the density on a bond between two like atoms of a non-metal or metalloid to those atoms.", "The remaining notes are on the crystal's structure and ground state.", "In a crystal of molecules, the gap in r²SCAN+rVV10 was typically 35 to 45% narrower than by G₀W₀ in our tests."], "values": {"mean_charges_e": {"C": 0.09, "H": 0.1, "O": -0.72, "N": 0.35}, "charges_of_unlike_sites_e": {"C1": 0.02, "C2": 0.02, "C3": 0.42, "C4": -0.01, "C5": 0.01, "C6": 0.0, "C7": 0.46, "C8": -0.03, "C9": 0.26, "C10": 0.05, "C11": -0.03, "C12": -0.03, "H1": 0.13, "H2": 0.11, "H3": 0.09, "H4": 0.09, "H5": 0.12, "H6": 0.06, "H7": 0.09, "O1": -1.16, "O2": -0.5, "O3": -0.5}, "mean_basin_volumes_Å3": {"C": 10.0, "H": 6.1, "O": 15.9, "N": 7.2}}, "structure": {"cell": {"a": 6.782, "b": 6.851, "c": 10.42, "alpha": 75.25, "beta": 85.83, "gamma": 69.08}, "sites": [["C", "2i", 0.0055, 0.1876, 0.3176], ["C", "2i", 0.0122, 0.6951, 0.2668], ["C", "2i", 0.0221, 0.2084, 0.1823], ["C", "2i", 0.0651, 0.7322, 0.0335], ["C", "2i", 0.1471, 0.6914, 0.1606], ["C", "2i", 0.15, 0.7417, 0.9025], ["C", "2i", 0.1524, 0.2215, 0.9831], ["C", "2i", 0.1956, 0.7829, 0.6314], ["C", "2i", 0.2023, 0.2586, 0.7551], ["C", "2i", 0.2916, 0.2139, 0.8802], ["C", "2i", 0.35, 0.7139, 0.8487], ["C", "2i", 0.3706, 0.7351, 0.7129], ["H", "2i", 0.0705, 0.6604, 0.367], ["H", "2i", 0.1411, 0.1517, 0.3797], ["H", "2i", 0.2196, 0.796, 0.526], ["H", "2i", 0.3129, 0.6567, 0.1778], ["H", "2i", 0.4592, 0.174, 0.8932], ["H", "2i", 0.4859, 0.6782, 0.9109], ["H", "2i", 0.4767, 0.2853, 0.3323], ["O", "2i", 0.2067, 0.1846, 0.1134], ["O", "2i", 0.2624, 0.2994, 0.5311], ["O", "2i", 0.4706, 0.7841, 0.3379], ["N", "2i", 0.3407, 0.2576, 0.642]], "relaxed_in": "r²SCAN+rVV10", "starting_structure": "a measured one from the Crystallography Open Database"}, "ground_state": {"method": "r²SCAN+rVV10", "program": "our DFT code", "energy_above_hull_meV_per_atom": 370, "magnetic_order": "none"}, "notes_on_the_results": {"notes": ["The remaining notes are on the crystal's structure and ground state.", "Its volume ends 7% smaller than in the measured structure from which it began. The calculation leaves out thermal and zero-point expansion."]}, "run_times": {"this_property": ["Our DFT code, r²SCAN+rVV10 single point with Bader charges (46 atoms, 90 k-points): 24 s on 16 vCPUs (AMD EPYC)."]}}